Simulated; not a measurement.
{"formula": "KTlRhF6", "space_group": "P312", "property": "a calculation that gave no result", "of": {"calculation": "a fit to the energies of spin orders", "settings": {"transition": "Néel"}}, "method": {"name": "a fit to the energies of spin orders, for the crystal as relaxed in r²SCAN", "program": "The DFT code for the ground state"}, "notes": ["The remaining notes are on the crystal's structure and ground state.", "The magnetic orders were compared without spin–orbit coupling, which is strong on Rh, and can change which is lowest.", "r²SCAN can choose the wrong magnetic order, or give one to a crystal that really has none."], "caution": "Some of these results are doubtful; see the notes after them.", "structure": {"cell": {"a": 6.151, "c": 5.02}, "sites": [["K", "1a", 0, 0, 0], ["Tl", "1d", "1/3", "2/3", 0.5], ["Rh", "1f", "2/3", "1/3", 0.5], ["F", "6l", 0.4024, 0.0729, 0.7152]], "relaxed_in": "r²SCAN", "starting_structure": "a calculated one from the Alexandria database"}, "ground_state": {"method": "r²SCAN", "program": "dft", "energy_above_hull_meV_per_atom": 66, "magnetic_order": "antiferromagnetic"}, "notes_on_the_results": {"notes": ["Those differ slightly, which adds to the error of any difference between the runs, and can by itself fail a check.", "The calculation in r²SCAN gave no ordering temperature. The couplings were to be fitted to the energies of collinear orders. 14 runs were made, in cells of up to 36 atoms, of which 6 are left out, for moments that changed their sizes or directions. The k-meshes have 32 to 75 points. That leaves too few to fix the couplings, so there are no values. Spins that turn over or change size with their order don't follow a Heisenberg model.", "The remaining notes are on the crystal's structure and ground state.", "Without a U, the gap in r²SCAN of a compound with moments on an open d shell can be several times too narrow."]}, "run_times": {"this_calculation": ["r²SCAN single point, 2 runs (18 atoms, 75 k-points, spin-polarised): 34 to 38 s each on 4 vCPUs (Intel Xeon).", "r²SCAN single point, 15 runs (spin-polarised): from 14 s (18 atoms, 60 k-points) to 45 s (36 atoms, 32 k-points) on 16 vCPUs (Intel Xeon), summing to 7.3 min.", "r²SCAN single point (36 atoms, 36 k-points, spin-polarised): 96 s on 16 vCPUs (Intel Xeon).", "Together these used 2.5 vCPU-hours."]}}